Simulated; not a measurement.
{"material": "P6/mmm YSi₂(10-11) on Fd-3m HfMo₂(100)", "family": "joints between two conductors", "design": {"substrate": "HfMo2", "film": "YSi2 P6/mmm", "fit": 1}, "method": "One abrupt interface between two stoichiometric slabs in vacuum, at 0 K, with the film strained to the substrate. Indices are on the axes of each space group's standard setting. Each crystal was relaxed beforehand in r²SCAN+rVV10 in VASP. The learned potential PET-MAD ranked its faces and endings, and with D3 chose the arrangement, and but for magnetic metals and some other magnets set the film's thinning and inner displacements and each slab's far face, which DFT holds as they are. r²SCAN+rVV10 in our DFT code (PAW, 480 eV, dipole correction) relaxed up to 6 Å on each side of the interface, and the same atoms of each slab alone, for up to three pairs of endings. The values are those of the pair with the highest work of separation less the cost of its two cuts, which is the potential's less what the bare slabs gain in DFT.", "check_against_measurements": {"summary": "The works were compared with published values for 30 pairs. The 6 pairs of solid elements, whose values rest on estimated surface energies, were 0.27 J/m² off (root mean square), but the 24 of a metal on a carbide, nitride or boride, mostly measured as liquid drops and then raised by 28% (the median by which the solid metals' calculated surface energies exceed their liquids' measured surface tensions), were 1.3 J/m² too high on average, and their differences hardly beat predicting none (1.15 against 1.26 J/m²). The work functions of 41 faces, nearly all of elements, were 0.31 eV off, and 0.11 eV too low on average. Works between other compounds, and the distance, are unchecked. About a fifth of the library was added after this comparison: most of its magnets, ordered alloys and semimetals, every crystal of over 24 atoms, and those with Pr, Nd or a noble gas.", "properties": {"work of separation": {"bar": "missed, with an error in a change of 1.18 J/m², against a bar of 0.45 and 1.44 for predicting no change", "least_change_taken_as_resolved": "1.45 J/m²"}, "contact potential": {"bar": "missed, with an error in a change of 0.41 eV, against a bar of 0.30 and 0.82 for predicting no change", "least_change_taken_as_resolved": "0.45 eV"}}}, "warnings": ["Nothing tests how far the two crystals would react in time, or whether this interface could be grown. Other faces, endings or oxygen contents can give very different values."], "caution": "Some of these results are doubtful; see the notes after them.", "substrate": {"formula": "HfMo2", "space_group": "Fd-3m", "lattice_lengths_A": [7.535, 7.535, 7.535], "face": "(100)", "cells_in_the_ending": 1, "outer_planes_before_relaxing": "Mo₂, Hf at 0.9 Å, Mo₂ at 1.9 Å, Hf at 2.8 Å", "on_the_relaxed_bare_face": "each element's outermost atom lies at a depth of 0.0 Å for Mo and 0.9 Å for Hf", "bare_work_function_eV": 3.76}, "film": {"formula": "YSi2", "space_group": "P6/mmm", "lattice_lengths_A": [4.067, 4.067, 3.975], "face": "(10-11)", "cells_in_the_ending": 1, "outer_planes_before_relaxing": "Si, Y at 0.4 Å, Si at 0.9 Å, Si at 2.6 Å", "on_the_relaxed_bare_face": "each element's outermost atom lies at a depth of 0.0 Å for Si and 0.6 Å for Y", "note": "The lattice lengths are the unstrained crystal's, and the bare levels the strained film's.", "bare_work_function_eV": 4.11}, "fit": "5 cells of YSi₂(10-11) on 4 of HfMo₂(100), with [10-1-2] along [011], in 113.6 Å² and 159 atoms; the film is strained by +4.8% and +0.3% in the plane and −1.9% along its normal", "values": {"work_of_separation_J_per_m2": 4.0, "shortest_distance_across_A": 2.43, "contact_potential_eV": 0.35}, "standard_errors": {}, "definitions": {"work_of_separation_J_per_m2": "The energy to part the interface into two relaxed slabs, with the film still strained.", "shortest_distance_across_A": "The shortest distance between an atom of the substrate and one of the film.", "contact_potential_eV": "The film's work function less the substrate's, on the bare faces that join."}, "search": ["the learned potential PET-MAD, with D3's dispersion, relaxed 32 placings of 3 pairs of endings, and has a work of separation of 4.16 J/m² for this one", "HfMo₂ ends, before relaxing and in one cell of its face, in Mo₂, Hf at 0.9 Å, Mo₂ at 1.9 Å, Hf at 2.8 Å", "YSi₂ ends, before relaxing and in one cell of its face, in Si, Y at 0.4 Å, Si at 0.9 Å, Si at 2.6 Å"], "other_endings": ["in the same DFT with HfMo₂ ending in Hf, Mo₂ at 0.9 Å, Hf at 1.9 Å, Mo₂ at 2.8 Å, which ranks 0.41 J/m² behind: contact potential +0.39 eV and work of separation 3.60 J/m², with a bare work function of 3.72 eV for HfMo₂ and Si–Mo nearest across (its joined cell's furthest atom, of Si, moved 1.75 Å; less sure, for a rearranged joined cell and the start of a reaction or of mixing)", "in the same DFT with HfMo₂ ending in Mo, Hf at 0.9 Å, Mo₂ at 1.9 Å, Hf at 2.8 Å (the cut goes through a plane of Mo₂, and leaves it partly filled, with Mo), which ranks 0.49 J/m² behind: contact potential +0.39 eV and work of separation 3.82 J/m², with a bare work function of 3.72 eV for HfMo₂ and Si–Mo nearest across (its joined cell's furthest atom, of Si, moved 2.80 Å; less sure, for a rearranged joined cell, a rearranged bare slab and the start of a reaction or of mixing)"], "bonding": "shortest distance across 2.43 Å (Si–Mo, the film's atom first); contacts within 1.17 times their covalent radii and 0.7 Å of both atoms' shortest: Si–Mo 26.4 per nm² at 2.43–2.96 Å, Si–Hf 6.2 per nm² at 2.86–3.05 Å, Y–Mo 8.8 per nm² at 3.02–3.58 Å, Y–Hf 4.4 per nm² at 3.39–3.59 Å", "structure": {"cell_A": [[-10.656, 0.0, 0.0], [-5.328, -10.656, 0.0], [0.0, 0.0, 38.4]], "symbols": "Hf Mo Mo Hf Mo Mo Hf Mo Mo Hf Mo Mo Hf Mo Mo Hf Mo Mo Hf Mo Mo Hf Mo Mo Hf Mo Mo Hf Mo Mo Hf Mo Mo Hf Mo Mo Hf Mo Mo Hf Mo Mo Hf Mo Mo Hf Mo Mo Hf Mo Mo Hf Mo Mo Hf Mo Mo Hf Mo Mo Hf Mo Mo Hf Mo Mo Hf Mo Mo Hf Mo Mo Hf Mo Mo Hf Mo Mo Hf Mo Mo Hf Mo Mo Si Y Si Si Y Si Si Y Si Si Y Si Si Y Si Si Y Si Si Y Si Si Y Si Si Y Si Si Y Si Si Y Si Si Y Si Si Y Si Si Y Si Si Y Si Si Y Si Si Y Si Si Y Si Si Y Si Si Y Si Si Y Si Si Y Si Si Y Si Si Y Si Si Y Si", "substrate_atoms": 84, "positions_from_the_learned_potential_A": [[-10.63, -2.66, 6.77], [-7.99, -4.07, 7.52], [-7.98, -1.26, 7.52], [-10.65, -5.33, 8.44], [-9.32, -2.66, 9.36], [-6.65, -2.66, 9.35], [-7.99, -5.33, 10.28], [-10.66, -1.33, 11.21], [-10.66, -4.0, 11.22], [-7.99, -2.66, 12.15], [-6.66, -5.33, 13.09], [-9.32, -5.33, 13.09], [-10.62, -2.68, 14.01], [-8.01, -3.97, 15.04], [-8.0, -1.32, 15.02], [-10.66, -5.34, 15.94], [-9.35, -2.69, 17.0], [-6.72, -2.63, 16.92], [-7.99, -5.32, 17.86], [-10.88, -1.27, 18.66], [-10.88, -4.13, 18.98], [-5.3, -2.66, 6.77], [-2.67, -4.07, 7.52], [-2.66, -1.26, 7.52], [-5.32, -5.33, 8.44], [-3.99, -2.66, 9.36], [-11.98, -2.66, 9.35], [-13.32, -5.33, 10.28], [-5.33, -1.33, 11.21], [-5.33, -4.0, 11.22], [-2.66, -2.66, 12.15], [-11.99, -5.33, 13.09], [-4.0, -5.33, 13.09], [-5.38, -2.67, 14.01], [-2.64, -4.06, 14.94], [-2.67, -1.37, 14.86], [-5.33, -5.31, 15.93], [-4.01, -2.67, 16.63], [-11.93, -2.73, 16.71], [-13.31, -5.33, 17.86], [-5.17, -1.27, 18.72], [-5.17, -3.85, 18.66], [-10.63, -7.99, 6.77], [-7.99, -9.4, 7.52], [-7.98, -6.59, 7.52], [-10.65, -10.65, 8.44], [-9.32, -7.99, 9.36], [-6.65, -7.99, 9.35], [-7.99, -10.66, 10.28], [-10.66, -6.66, 11.21], [-10.66, -9.33, 11.22], [-7.99, -7.99, 12.15], [-1.33, 0.0, 13.09], [-4.0, 0.0, 13.09], [-10.71, -7.98, 14.01], [-8.0, -9.29, 14.86], [-7.97, -6.6, 14.94], [-10.7, -10.65, 15.88], [-9.33, -7.99, 16.63], [-6.6, -7.92, 16.71], [-7.99, -10.65, 17.49], [-10.5, -6.81, 18.66], [-10.49, -9.39, 18.73], [-5.3, -7.99, 6.77], [-13.32, -9.4, 7.52], [-13.31, -6.59, 7.52], [-15.98, -10.65, 8.44], [-14.65, -7.99, 9.36], [-11.98, -7.99, 9.35], [-13.32, -10.66, 10.28], [-5.33, -6.66, 11.21], [-5.33, -9.33, 11.22], [-13.32, -7.99, 12.15], [-6.66, 0.0, 13.09], [-9.32, 0.0, 13.09], [-5.29, -7.98, 14.01], [-13.33, -9.34, 15.02], [-13.34, -6.68, 15.04], [-15.96, -10.65, 15.85], [-4.02, -7.97, 17.0], [-12.05, -8.03, 16.92], [-13.34, -10.66, 17.87], [-5.55, -6.52, 18.98], [-5.54, -9.39, 18.66], [-2.13, -0.01, 31.63], [-5.21, -8.53, 30.99], [-8.27, -8.54, 30.83], [-9.7, -0.01, 28.92], [-2.11, -0.01, 28.51], [-5.11, -8.54, 28.11], [-6.71, -8.53, 26.37], [-9.75, -0.01, 25.95], [-2.13, -0.01, 25.53], [-3.62, -0.0, 23.7], [-6.63, -8.58, 23.49], [-9.59, -0.0, 22.94], [-0.05, -0.0, 20.89], [-8.54, -2.46, 20.41], [-8.04, -8.12, 18.82], [-12.78, -8.53, 31.63], [-10.54, -6.4, 30.99], [-13.6, -6.4, 30.83], [-9.7, -8.54, 28.92], [-12.77, -8.53, 28.51], [-10.44, -6.4, 28.11], [-12.04, -6.4, 26.37], [-9.75, -8.53, 25.95], [-12.79, -8.53, 25.53], [-14.27, -8.4, 23.62], [-11.98, -6.42, 23.41], [-9.66, -8.42, 22.99], [-10.99, -8.29, 20.99], [-3.14, -0.01, 20.79], [-11.9, -5.98, 20.48], [-7.45, -6.4, 31.63], [-5.21, -4.27, 30.99], [-8.27, -4.27, 30.83], [-4.37, -6.4, 28.92], [-7.44, -6.4, 28.51], [-5.11, -4.27, 28.11], [-6.71, -4.27, 26.37], [-4.42, -6.4, 25.95], [-7.46, -6.4, 25.53], [-9.05, -6.2, 23.83], [-6.66, -4.24, 23.41], [-5.42, -6.43, 21.73], [-6.45, -8.32, 20.69], [-13.87, -8.21, 20.42], [-6.58, -4.68, 20.48], [-12.78, -4.27, 31.63], [-10.54, -2.14, 30.99], [-2.94, -2.14, 30.83], [-9.7, -4.27, 28.92], [-12.77, -4.27, 28.51], [-10.44, -2.14, 28.11], [-1.38, -2.14, 26.37], [-9.75, -4.27, 25.95], [-12.79, -4.27, 25.53], [-3.73, -4.47, 23.83], [-1.3, -2.08, 23.49], [-10.75, -4.22, 21.73], [-11.78, -2.35, 20.69], [-8.72, -6.35, 21.04], [-2.72, -2.53, 18.82], [-7.45, -2.14, 31.63], [-5.21, -0.0, 30.99], [-8.27, -0.01, 30.83], [-4.37, -2.14, 28.92], [-7.44, -2.14, 28.51], [-5.11, -0.01, 28.11], [-6.71, -0.0, 26.37], [-4.42, -2.14, 25.95], [-7.46, -2.14, 25.53], [-8.94, -2.26, 23.61], [-6.59, -0.0, 23.39], [-4.34, -2.24, 22.99], [-5.67, -2.37, 21.0], [-3.39, -4.31, 21.04], [-11.94, -10.66, 20.4]], "relaxed_positions_A": [[-10.63, -2.66, 6.77], [-7.99, -4.07, 7.52], [-7.98, -1.26, 7.52], [-10.65, -5.33, 8.44], [-9.32, -2.66, 9.36], [-6.65, -2.66, 9.35], [-7.99, -5.33, 10.28], [-10.66, -1.33, 11.21], [-10.66, -4.0, 11.22], [-7.99, -2.66, 12.15], [-6.66, -5.33, 13.09], [-9.32, -5.33, 13.09], [-10.63, -2.68, 14.03], [-8.01, -3.98, 15.03], [-8.0, -1.33, 15.02], [-10.66, -5.34, 15.95], [-9.36, -2.67, 17.0], [-6.68, -2.63, 16.93], [-7.98, -5.3, 17.85], [-10.83, -1.27, 18.71], [-10.86, -4.11, 18.96], [-5.3, -2.66, 6.77], [-2.67, -4.07, 7.52], [-2.66, -1.26, 7.52], [-5.32, -5.33, 8.44], [-3.99, -2.66, 9.36], [-11.98, -2.66, 9.35], [-13.32, -5.33, 10.28], [-5.33, -1.33, 11.21], [-5.33, -4.0, 11.22], [-2.66, -2.66, 12.15], [-11.99, -5.33, 13.09], [-4.0, -5.33, 13.09], [-5.37, -2.67, 14.02], [-2.65, -4.05, 14.95], [-2.66, -1.35, 14.9], [-5.33, -5.32, 15.96], [-4.0, -2.66, 16.69], [-11.93, -2.71, 16.74], [-13.31, -5.35, 17.86], [-5.17, -1.28, 18.76], [-5.21, -3.88, 18.67], [-10.63, -7.99, 6.77], [-7.99, -9.4, 7.52], [-7.98, -6.59, 7.52], [-10.65, -10.65, 8.44], [-9.32, -7.99, 9.36], [-6.65, -7.99, 9.35], [-7.99, -10.66, 10.28], [-10.66, -6.66, 11.21], [-10.66, -9.33, 11.22], [-7.99, -7.99, 12.15], [-1.33, 0.0, 13.09], [-4.0, 0.0, 13.09], [-10.69, -7.99, 14.02], [-7.99, -9.31, 14.9], [-7.98, -6.6, 14.95], [-10.68, -10.66, 15.91], [-9.32, -7.99, 16.68], [-6.6, -7.93, 16.74], [-7.97, -10.66, 17.55], [-10.53, -6.77, 18.67], [-10.49, -9.38, 18.75], [-5.3, -7.99, 6.77], [-13.32, -9.4, 7.52], [-13.31, -6.59, 7.52], [-15.98, -10.65, 8.44], [-14.65, -7.99, 9.36], [-11.98, -7.99, 9.35], [-13.32, -10.66, 10.28], [-5.33, -6.66, 11.21], [-5.33, -9.33, 11.22], [-13.32, -7.99, 12.15], [-6.66, 0.0, 13.09], [-9.32, 0.0, 13.09], [-5.3, -7.98, 14.03], [-13.33, -9.33, 15.02], [-13.34, -6.68, 15.03], [-15.95, -10.66, 15.87], [-4.03, -7.98, 16.99], [-12.01, -8.02, 16.93], [-13.3, -10.65, 17.85], [-5.54, -6.55, 18.97], [-5.49, -9.38, 18.7], [-2.13, -0.02, 31.68], [-5.22, -8.54, 31.04], [-8.28, -8.54, 30.88], [-9.71, -0.02, 28.97], [-2.12, -0.01, 28.56], [-5.12, -8.54, 28.16], [-6.72, -8.54, 26.42], [-9.76, -0.01, 26.0], [-2.14, -0.01, 25.58], [-3.63, -0.01, 23.77], [-6.69, -8.55, 23.55], [-9.61, -0.01, 22.98], [-0.03, 0.0, 20.9], [-8.5, -2.4, 20.45], [-8.03, -8.12, 18.86], [-12.79, -8.54, 31.68], [-10.55, -6.4, 31.04], [-13.6, -6.41, 30.88], [-9.71, -8.54, 28.97], [-12.78, -8.54, 28.56], [-10.45, -6.41, 28.16], [-12.04, -6.4, 26.42], [-9.76, -8.54, 26.0], [-12.8, -8.54, 25.58], [-14.27, -8.41, 23.66], [-11.96, -6.42, 23.46], [-9.68, -8.44, 23.02], [-10.99, -8.28, 21.01], [-3.21, -0.01, 20.89], [-11.93, -5.96, 20.49], [-7.46, -6.41, 31.68], [-5.22, -4.27, 31.04], [-8.28, -4.28, 30.88], [-4.38, -6.41, 28.97], [-7.45, -6.41, 28.56], [-5.12, -4.28, 28.16], [-6.72, -4.27, 26.42], [-4.43, -6.41, 26.0], [-7.47, -6.41, 25.58], [-9.03, -6.23, 23.88], [-6.64, -4.23, 23.45], [-5.46, -6.47, 21.71], [-6.49, -8.36, 20.71], [-13.83, -8.26, 20.46], [-6.59, -4.69, 20.5], [-12.79, -4.28, 31.68], [-10.55, -2.14, 31.04], [-2.95, -2.15, 30.88], [-9.71, -4.28, 28.97], [-12.78, -4.27, 28.56], [-10.45, -2.15, 28.16], [-1.39, -2.14, 26.42], [-9.76, -4.27, 26.0], [-12.8, -4.27, 25.58], [-3.69, -4.46, 23.86], [-1.36, -2.12, 23.55], [-10.78, -4.2, 21.7], [-11.81, -2.3, 20.71], [-8.75, -6.33, 21.07], [-2.7, -2.53, 18.87], [-7.46, -2.15, 31.68], [-5.22, -0.01, 31.04], [-8.28, -0.02, 30.88], [-4.38, -2.15, 28.97], [-7.45, -2.14, 28.56], [-5.12, -0.02, 28.16], [-6.72, -0.01, 26.42], [-4.43, -2.14, 26.0], [-7.47, -2.14, 25.58], [-8.94, -2.26, 23.67], [-6.62, -0.01, 23.43], [-4.34, -2.24, 23.02], [-5.66, -2.38, 21.02], [-3.43, -4.34, 21.07], [-11.9, -10.65, 20.45]], "largest_force_eV_per_A": 0.057}, "notes_on_the_results": {"warnings": ["The joined cell has rearranged, moving an atom of Si in YSi₂ by 2.1 Å, and another search could end elsewhere.", "The crystals have begun to react or mix, and the values include that. These atoms have lost at least half of their shortest bonds to their own crystal, and are bonded to the other: 2 Si of YSi₂ (from Si to Mo)."]}, "run_times": ["structure search with the learned potential PET-MAD and D3 (159 atoms): 514 s on 16 vCPUs (AMD EPYC).", "r²SCAN+rVV10 relaxation of a slab in our DFT code, 8 runs (75 to 159 atoms): 118 to 1,143 s each on 16 vCPUs (Intel Xeon).", "r²SCAN+rVV10 single point of a slab in our DFT code, 3 runs (159 atoms): 201 to 254 s each on 60 vCPUs (AMD EPYC).", "r²SCAN+rVV10 single point of a slab in our DFT code, 4 runs (75 to 84 atoms): 115 to 398 s each on 16 vCPUs (Intel Xeon)."]}